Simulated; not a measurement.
{"property": "hyperfine couplings of a paramagnetic defect, as ESR and ENDOR would see them", "host": "diamond", "formula": "C", "defect": "Si on a site of C next to a vacancy of C", "symbol": "Si_C–v_C", "charge": 1, "spin_S": "1/2", "method": "Every coupling is calculated by DFT, and not measured, in the plane-wave PAW program VASP 6.6.1 (a patched build), with the tensors as in Szász, Hornos, Marsman and Gali (Phys. Rev. B 88, 075202). Each is under its method's name: the screened hybrid HSE06; DD-PBE0, an unscreened hybrid with a share of 1/ε∞ = 0.173 of exact exchange (with ε∞ from r²SCAN in our DFT code); the meta-GGA r²SCAN; or the GGA PBEsol. With less exact exchange a trapped carrier tends to spread further. The cell has 216 sites, on r²SCAN's lattice from our DFT code, with the Γ point alone, a cutoff of 400 eV and the PAW files C and Si_GW. The starting structure and the spin came from an earlier search over sites, shapes and spins, in r²SCAN and HSE06 in our DFT code. That state was first relaxed more tightly in HSE06 in that program. HSE06 relaxed it at that spin, aiming at forces under 0.05 eV/Å. Each method was then made self-consistent at that one structure and spin, from HSE06's orbitals. The contact term includes VASP's perturbative term for the core's polarisation at C, which VASP finds with a GGA's potential in every method. It leaves out the frozen core's polarisation at Si. The calculation is scalar-relativistic, with no spin–orbit coupling, and so has no g shift and no orbital term. It has no vibrations either. Nuclear spins, moments and abundances are from EasySpin's table, after Stone (IAEA INDC(NDS)-0658 and 0650).", "lab_check": "For nuclei other than transition-metal guests' own, the method passed its check against 73 measured couplings of 45 centres: HSE06's median error in a coupling's size was 7%, with 65 within 30%. DD-PBE0's was 7%, r²SCAN's 10% and PBEsol's 19%. HSE06's median error in 16 measured quadrupole couplings' sizes was 8%, and 58 of 71 centres had the point group of their source's model. Signs weren't checked, and many of the measured values were read from abstracts or from others' tables. Another 8 measured centres have no finished calculation.", "known_error": "In tests in HSE06 on a few centres, the largest coupling of the atom with the most spin changed by up to 7% in a cell twice as large (5 centres, in SiC, AlN, Si₃N₄ and HfO₂), by up to 3% with a higher cutoff and finer grids (9 centres), and by under 1% when relaxed further (10). In the first two of those tests, weaker couplings changed by up to 11% and 6%. All of those were at the Γ point. For five more centres in smaller cells of InGaZnO₄, In₂O₃ and ZnO, three of them at a mean-value point, the higher cutoff and finer grids changed none by over 4%. In narrower gaps the spin reaches further, and the errors are larger: for Se⁺ in Si, in PBEsol, 512 sites on a mesh changed the nearest Si's coupling by about 20%, and a weaker one by over a factor of two. Each PAW file was tested on a few small radicals or free ions, against all-electron X2C in PySCF in the same functional, with the coupling's operator by our own code. Each isotope below has VASP's error in a for the worst test with s-like spin, and for the worst with pure p or d spin, whose a comes from polarisation alone, where there was such a test. Those errors are percentages of the all-electron HSE06 value, and a positive one lies on the side away from zero. With p or d spin, much of r²SCAN's and PBEsol's difference from HSE06 in a is this error in the core's treatment, so b and the atoms' spins compare the functionals more fairly. The field gradients weren't tested in that way. Quadrupole couplings of B, Zn, Ga, Ge and In may be somewhat off. Searching 61 defects again, with three times the random moves, found a lower state at 7 of their 183 stable charges (4%).", "definitions": "Couplings are for H = S·A·I, with the state's whole spin S, and include the sign of the isotope's magnetic moment. The isotropic part a is the contact term. The axial part b is half of the dipolar principal value of largest size, so an axial tensor has a + 2b along its axis and a − b across it. At g = 2, 28.0 MHz splits a line by 1 mT. Vzz is the electric field gradient's principal value of largest size, and η is |Vxx − Vyy|/|Vzz|. In the methods other than HSE06, b and Vzz are from the principal values whose axes lie nearest to HSE06's. An atom's spin is the net spin, in electrons, of all the space that is nearer to it than to any other atom, so a vacancy's is shared among its neighbours. The parts by angular momentum are those within its PAW sphere, which misses much of a diffuse orbital and can take in some of a neighbour's. Places are in Å from the defect's middle. They and the axes are in the Cartesian frame of the primitive cell below. A small v is a vacancy.", "notes": ["The energy changes little in HSE06 as the spin is shared otherwise among its atoms, so a real centre may share it otherwise, or show an average."], "structure_in_HSE06": {"in_words": "One Si lies about midway between a 4-fold site of C and a 4-fold site of C, both empty, with 6 C at 1.99 to 2.01 Å.", "atoms_as_element_x_y_z_spin": ["Si 0.00 0.00 0.00 0.01", "C 1.35 -1.34 -0.55 0.16", "C -0.55 -1.34 1.36 0.16", "C -1.36 1.35 0.55 0.16", "C 0.55 1.35 -1.36 0.16", "C 1.36 0.56 1.36 0.02", "C -1.37 -0.55 -1.37 0.02"]}, "spin_on_all_atoms_by_element": {"HSE06": {"C": 0.99, "Si": 0.01}, "DD-PBE0": {"C": 0.98, "Si": 0.02}, "r²SCAN": {"C": 0.99, "Si": 0.01}, "PBEsol": {"C": 0.97, "Si": 0.03}}, "isotopes": {"²⁹Si": {"I": "1/2", "γ/2π_MHz/T": -8.465, "natural_abundance_percent": 4.6832, "tests_on_radicals": {"with s-like spin": {"all_electron_a_in_HSE06_MHz": -416, "VASP's_error_percent": {"HSE06": 1, "r²SCAN": -5, "PBEsol": 2}}, "with pure p spin": {"all_electron_a_in_HSE06_MHz": -145, "VASP's_error_percent": {"HSE06": 3, "r²SCAN": -15, "PBEsol": 8}}, "VASP's_error_in_b_in_HSE06_percent": -1}}, "¹³C": {"I": "1/2", "γ/2π_MHz/T": 10.708, "natural_abundance_percent": 1.07, "tests_on_radicals": {"with s-like spin": {"all_electron_a_in_HSE06_MHz": 288, "VASP's_error_percent": {"HSE06": 1, "r²SCAN": 9, "PBEsol": 5}}, "with pure p spin": {"all_electron_a_in_HSE06_MHz": 83.2, "VASP's_error_percent": {"HSE06": 5, "r²SCAN": 40, "PBEsol": 19}}, "VASP's_error_in_b_in_HSE06_percent": 3}}}, "about_the_shells": "No symmetry was imposed on the runs. The approximate point group has those of the crystal's operations that keep the nearby atoms within 0.07 Å (0.2 Å in a flexible network, if its bonds match), and the main spins and their couplings within 15%, in HSE06 or on a mesh if one was run. Spins and tensors are averaged over it, since the supercell and its k-point often have less symmetry than the defect. Where they split like nuclei by more than that, the group found is too low. A shell is the nuclei of one element that lie about as far from the defect's middle and whose principal values match within about 5% of the largest, by symmetry or by chance. Its values are their mean, and its place, neighbours and axis are those of one of them. Only the defect's own atoms, those with the most spin and the most strongly coupled are given, and none that lies nearly as close to the defect's image in the next cell. The values are for one frozen structure, whose spin can be gathered on fewer atoms than ESR finds. A real centre that hops or tunnels between like distortions shows their average, and one on another of the host's sites may differ.", "approximate_point_group": "C2h", "shells": [{"nucleus": "²⁹Si", "count": 1, "role": "the defect's own", "place_Å": "0.00 0.00 0.00", "from_the_nearest_atom_with_the_most_spin_Å": 1.99, "neighbours": "6 C at 1.99 to 2.01 Å", "spin_on_each_atom": {"HSE06": 0.013, "DD-PBE0": 0.018, "r²SCAN": 0.01, "PBEsol": 0.031}, "spin_in_its_sphere_in_HSE06": {"s": -0.011, "p": -0.026, "d": 0.05}, "isotropic_a_MHz": {"HSE06": 105, "DD-PBE0": 86.8, "r²SCAN": 81.6, "PBEsol": 38.4}, "axial_b_MHz": {"HSE06": -2.43, "DD-PBE0": -1.99, "r²SCAN": -1.89, "PBEsol": -0.9}, "principal_values_in_HSE06_MHz": [110, 106, 100], "axis_of_b_in_HSE06": "0.70 -0.13 0.70"}, {"nucleus": "¹³C", "count": 4, "role": "the one with the most spin in HSE06", "place_Å": "-1.36 1.35 0.55", "neighbours": "3 C at 1.51 to 1.54 Å and 1 Si at 1.99 Å", "spin_on_each_atom": {"HSE06": 0.155, "DD-PBE0": 0.147, "r²SCAN": 0.137, "PBEsol": 0.123}, "spin_in_its_sphere_in_HSE06": {"s": 0.011, "p": 0.098}, "isotropic_a_MHz": {"HSE06": 55.0, "DD-PBE0": 50.2, "r²SCAN": 54.4, "PBEsol": 38.6}, "core's_part_of_a_in_HSE06_MHz": -20.3, "axial_b_MHz": {"HSE06": 18.3, "DD-PBE0": 17.3, "r²SCAN": 16.5, "PBEsol": 14.3}, "principal_values_in_HSE06_MHz": [91.6, 37.2, 36.4], "axis_of_b_in_HSE06": "0.61 -0.52 -0.60"}, {"nucleus": "¹³C", "count": 2, "place_Å": "-1.37 -0.55 -1.37", "from_the_nearest_atom_with_the_most_spin_Å": 2.7, "neighbours": "3 C at 1.51 to 1.53 Å and 1 Si at 2.01 Å", "spin_on_each_atom": {"HSE06": 0.024, "DD-PBE0": 0.021, "r²SCAN": 0.02, "PBEsol": 0.011}, "spin_in_its_sphere_in_HSE06": {"s": 0.002, "p": 0.015}, "isotropic_a_MHz": {"HSE06": 8.3, "DD-PBE0": 6.41, "r²SCAN": 6.5, "PBEsol": 1.78}, "core's_part_of_a_in_HSE06_MHz": -3.29, "axial_b_MHz": {"HSE06": 2.72, "DD-PBE0": 2.23, "r²SCAN": 2.1, "PBEsol": 0.93}, "principal_values_in_HSE06_MHz": [13.7, 6.05, 5.13], "axis_of_b_in_HSE06": "0.59 0.55 0.59"}, {"nucleus": "¹³C", "count": 4, "place_Å": "2.24 3.14 -1.34", "from_the_nearest_atom_with_the_most_spin_Å": 2.46, "neighbours": "4 C at 1.53 to 1.54 Å", "spin_on_each_atom": {"HSE06": 0.014, "DD-PBE0": 0.014, "r²SCAN": 0.014, "PBEsol": 0.013}, "spin_in_its_sphere_in_HSE06": {"s": 0.001, "p": 0.01}, "isotropic_a_MHz": {"HSE06": 6.19, "DD-PBE0": 5.76, "r²SCAN": 6.82, "PBEsol": 4.65}, "core's_part_of_a_in_HSE06_MHz": -2.13, "axial_b_MHz": {"HSE06": 2.16, "DD-PBE0": 2.12, "r²SCAN": 2.2, "PBEsol": 1.95}, "principal_values_in_HSE06_MHz": [10.5, 4.09, 3.99], "axis_of_b_in_HSE06": "0.62 0.55 -0.56"}, {"nucleus": "¹³C", "count": 4, "place_Å": "-3.14 1.34 2.25", "from_the_nearest_atom_with_the_most_spin_Å": 2.46, "neighbours": "4 C at 1.53 to 1.54 Å", "spin_on_each_atom": {"HSE06": 0.014, "DD-PBE0": 0.014, "r²SCAN": 0.014, "PBEsol": 0.013}, "spin_in_its_sphere_in_HSE06": {"s": 0.001, "p": 0.01}, "isotropic_a_MHz": {"HSE06": 5.35, "DD-PBE0": 4.94, "r²SCAN": 5.89, "PBEsol": 3.88}, "core's_part_of_a_in_HSE06_MHz": -2.16, "axial_b_MHz": {"HSE06": 2.26, "DD-PBE0": 2.23, "r²SCAN": 2.32, "PBEsol": 2.05}, "principal_values_in_HSE06_MHz": [9.87, 3.19, 2.97], "axis_of_b_in_HSE06": "0.67 -0.39 -0.64"}, {"nucleus": "¹³C", "count": 4, "place_Å": "3.11 -3.11 -0.46", "from_the_nearest_atom_with_the_most_spin_Å": 2.49, "neighbours": "4 C at 1.54 to 1.56 Å", "spin_on_each_atom": {"HSE06": 0.011, "DD-PBE0": 0.011, "r²SCAN": 0.012, "PBEsol": 0.011}, "spin_in_its_sphere_in_HSE06": {"s": 0.001, "p": 0.008}, "isotropic_a_MHz": {"HSE06": 5.46, "DD-PBE0": 5.08, "r²SCAN": 6.13, "PBEsol": 4.11}, "core's_part_of_a_in_HSE06_MHz": -1.74, "axial_b_MHz": {"HSE06": 1.76, "DD-PBE0": 1.73, "r²SCAN": 1.8, "PBEsol": 1.6}, "principal_values_in_HSE06_MHz": [8.99, 3.83, 3.57], "axis_of_b_in_HSE06": "0.67 -0.54 -0.51"}, {"nucleus": "¹³C", "count": 4, "place_Å": "-2.25 0.45 1.37", "from_the_nearest_atom_with_the_most_spin_Å": 1.51, "neighbours": "4 C at 1.51 to 1.56 Å", "spin_on_each_atom": {"HSE06": 0.008, "DD-PBE0": 0.009, "r²SCAN": 0.009, "PBEsol": 0.01}, "spin_in_its_sphere_in_HSE06": {"p": 0.006}, "isotropic_a_MHz": {"HSE06": -4.92, "DD-PBE0": -4.34, "r²SCAN": -3.86, "PBEsol": -2.92}, "core's_part_of_a_in_HSE06_MHz": -1.42, "axial_b_MHz": {"HSE06": 2.15, "DD-PBE0": 2.12, "r²SCAN": 2.19, "PBEsol": 1.97}, "principal_values_in_HSE06_MHz": [-7.48, -6.67, -0.61], "axis_of_b_in_HSE06": "-0.57 -0.17 0.80"}, {"nucleus": "¹³C", "count": 4, "place_Å": "2.19 -2.19 0.42", "from_the_nearest_atom_with_the_most_spin_Å": 1.54, "neighbours": "4 C at 1.54 to 1.56 Å", "spin_on_each_atom": {"HSE06": 0.0, "DD-PBE0": 0.0, "r²SCAN": 0.0, "PBEsol": 0.002}, "spin_in_its_sphere_in_HSE06": {"s": -0.001, "p": -0.002}, "isotropic_a_MHz": {"HSE06": -5.68, "DD-PBE0": -5.08, "r²SCAN": -5.23, "PBEsol": -3.68}, "core's_part_of_a_in_HSE06_MHz": 0.2, "axial_b_MHz": {"HSE06": 0.76, "DD-PBE0": 0.77, "r²SCAN": 0.78, "PBEsol": 0.76}, "principal_values_in_HSE06_MHz": [-6.78, -6.11, -4.16], "axis_of_b_in_HSE06": "0.78 -0.46 -0.42"}], "agreement_between_methods": {"about": "Each is against HSE06. The overlap is 1 − Σ|s − s′|/Σ(|s| + |s′|) over all atoms, and is 1 where their spins are the same. The counts and the mean are over the shells above that have a principal value of 5 MHz or more in HSE06, and the mean is of the changes' sizes, in the principal value whose axis lies nearest to that of HSE06's largest.", "DD-PBE0": {"overlap_of_the_atoms'_spins": 0.96, "shells_with_the_same_sign_of_a": "8 of 8", "same_strongest_shell": true, "mean_change_in_the_largest_principal_value_percent": 10}, "r²SCAN": {"overlap_of_the_atoms'_spins": 0.92, "shells_with_the_same_sign_of_a": "8 of 8", "same_strongest_shell": false, "mean_change_in_the_largest_principal_value_percent": 12}, "PBEsol": {"overlap_of_the_atoms'_spins": 0.84, "shells_with_the_same_sign_of_a": "8 of 8", "same_strongest_shell": false, "mean_change_in_the_largest_principal_value_percent": 35}}, "host_crystal": {"space_group": "Fd-3m", "primitive_cell_Å": ["0.0000 1.7799 -1.7799", "-1.7799 -1.7799 0.0000", "0.0000 1.7799 1.7799"], "supercell_matrix": [[-3, 0, 3], [-3, 0, -3], [-3, -6, -3]], "nearest_image_Å": 10.7}, "run_times": ["a rough start in PBEsol or PBEsol+U, an HSE06 relaxation, and the couplings in HSE06 and then in the three other methods, in VASP (215 atoms): 1,465 s on 16 vCPUs (Intel Xeon)."]}